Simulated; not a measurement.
{"property": "adsorption energy", "adsorbate": "Si(OEt)4", "adsorbate_name": "tetraethoxysilane", "adsorbate_formula": "C8H20O4Si", "surface": "bare Pd(111)", "series": ["Adsorption of the compounds SiX4 on bare Pd(111), changing the ligands", "Adsorption of Si(OEt)4 on the close-packed faces of bare metals, changing the metal"], "definition": "The energy of the slab with one adsorbate, less those of the relaxed clean slab and the free adsorbate, so that a negative one means binding. It has no zero-point, thermal or spin–orbit term.", "method": "Plane-wave PAW DFT, with a dipole correction and Gaussian smearing of 0.2 eV, extrapolated to none. r²SCAN+rVV10 relaxed the slabs at a cutoff of 570 eV with a shifted 2×2 mesh, and their energies are single points with a shifted 3×3 mesh. rev-vdW-DF2 and vdW-DF2 each relaxed the lowest structure and its references again, with no search of its own (so a looser form may be lower in it) and with the slab scaled to its own lattice, at 510 eV (570 for vdW-DF2). The free adsorbate is in a box, at Γ with 0.01 eV of smearing, relaxed from a conformer that the learned potential OrbMol chose. The DFT code's cutoffs are the middle of a smooth edge, and its single points have its search for lower electronic states. The slab's runs have no spin, though r²SCAN+rVV10 would lower the clean one's free energy at this smearing by 0.43 eV by making it magnetic, which is probably an artefact.", "slab": "The slab was cut from the bulk crystal, with 4 atomic layers. The lowest 2 are held at the bulk's places. Its cell has 64 Pd, and one adsorbate on one side, which is 0.95 per nm².", "search": "The learned potential PET-MAD with D3 and another learned potential proposed poses from 240 starts and 48 further moves. DFT took a few steps in 10 trials, and went on to relax 4. The search was for the whole molecule, and didn't look for its reactions, whose products may lie much lower. Starts were put in contact, so a barrier may lie between the gas and a structure here.", "known_errors": "Against 16 measured energies of NH₃ and small organic molecules on Cu, Ag, Au and Pt, r²SCAN+rVV10 failed our check. It missed them by 0.22 eV on average (31% of their mean), always binding too strongly, and changes between like cases by 0.22 eV (42%). The other methods' errors in the energies were 11% in rev-vdW-DF2, 34% in vdW-DF2 and 55% in RPBE (4 cases). None of those adsorbates had Si. Against the RPA on its own structures, on Cu, Ru, Mo and TiN, r²SCAN+rVV10 bound molecules more strongly by 0.42 eV on average (44%, in 38 cases), and atoms and radicals by 0.45 eV (12%, in 17). rev-vdW-DF2 did so by 21% and 13%. In 70 random cases, two searches that were at least as thorough as this one differed by over 0.05 eV in five (by up to 1.2 eV, or about 50%), and in a sixth only one of them found a minimum with the molecule whole. So a lower structure is missed in a few per cent or more. In 25 cases, 1.3 to 2 times the area moved the energy by 0.02 eV on average (1%), and 0.19 at most. On ten metallic faces two more held layers moved CO's and O's energies by 0.06 eV on average (2%), and by 0.13 at most.", "adsorption_energy_eV": {"r²SCAN+rVV10": -1.76, "rev-vdW-DF2": -1.3, "vdW-DF2": -1.06}, "agreement": "The 3 functionals agree on the sign. They span 0.70 eV, or 40% of r²SCAN+rVV10's value.", "log10_of_the_desorption_rate_per_s": {"about": "Only an estimate, which takes the binding energy for the barrier. Its prefactor of 1e16 per second is assumed, and could be off by two or three powers of ten. Each 0.1 eV of error in the energy is about another, and r²SCAN+rVV10 mostly binds too strongly, so the true rate is probably higher, and may lie outside the range. A reaction may come first.", "150 °C": {"r²SCAN+rVV10": -5, "range_over_the_functionals": [-5, 3]}, "300 °C": {"r²SCAN+rVV10": 1, "range_over_the_functionals": [1, 7]}}, "in_r²SCAN+rVV10": {"geometry": {"about": "A bond here is a distance within 0.4 Å of the sum of two covalent radii, or 0.3 Å with H, and a partial one within about 0.7 Å.", "binding": "Its O is near enough to the surface's Pd for a long or partial bond.", "bonds_to_the_surface": {"adsorbate O (which had bonds to 1 C and 1 Si) to surface Pd": {"ang": [2.47], "bond_index_ICOBI": [0.08]}}, "height_of_its_lowest_O_over_the_outermost_Pd_ang": 2.49, "its_most_changed_bonds_free_and_adsorbed_ang": {"C–O": [[1.427, 1.445], [1.427, 1.444], [1.427, 1.443], [1.427, 1.433]], "C–H": [[1.091, 1.101], [1.091, 1.1], [1.091, 1.1], [1.094, 1.103]]}, "angles_free_and_adsorbed_deg": {"at its bonded O": [[124.9], [128.1]]}, "largest_move_in_the_slab_but_for_H_ang": {"Pd": 0.04}, "shortest_distance_to_its_periodic_images_ang": 2.78}, "parts_of_the_energy_eV": {"straining_the_slab": 0.02, "straining_the_adsorbate": 0.18, "between_its_periodic_images_without_the_slab": -0.05, "joining_the_two_in_those_shapes": -1.91}, "rVV10's_term_within_the_whole_eV": -0.99, "bader_charges_e": {"net_on_the_adsorbate's_atoms": -0.02, "at_its_closest_bonds_before_and_after": {"adsorbate O (which had bonds to 1 C and 1 Si)": [-1.42, -1.41], "surface Pd": [-0.03, 0.05]}}, "dipole_of_the_free_adsorbate_debye": 0.01, "work_function_clean_and_covered_eV": [5.33, 3.61], "d_band_centre_of_the_clean_site_from_the_fermi_level_eV": {"Pd": -1.82}, "other_relaxed_structures": [{"binding": "Its O is near enough to the surface's Pd for a long or partial bond.", "closest_bonds": ["adsorbate O (which had bonds to 1 C and 1 Si) to surface Pd, 2.48 Å"], "energy_from_the_same_zero_eV": -1.73}, {"binding": "2 of its O are each bonded to 1 Pd of the surface.", "closest_bonds": ["adsorbate O (which had bonds to 1 C and 1 Si) to surface Pd, 2.42 Å", "adsorbate O (which had bonds to 1 C and 1 Si) to surface Pd, 2.43 Å"], "energy_from_the_same_zero_eV": -1.7}, {"binding": "1 of its O is bonded to 1 Pd of the surface.", "closest_bonds": ["adsorbate O (which had bonds to 1 C and 1 Si) to surface Pd, 2.43 Å"], "energy_from_the_same_zero_eV": -1.67}], "structure": {"about": "In Å, from the slab's nearest atom, with z along the outward normal.", "cell_ang": [[11.004, 0.0, 0.0], [-5.502, 9.529, 0.0], [0.0, 0.0, 31.0]], "adsorbate": ["Si 1.60 -3.96 3.08", "C -1.27 -6.55 3.26", "C 0.19 -6.20 3.06", "O 0.29 -4.82 2.63", "H -1.82 -6.38 2.33", "H -1.72 -5.93 4.04", "H -1.36 -7.60 3.53", "H 0.64 -6.83 2.29", "H 0.76 -6.34 3.99", "C 4.61 -6.21 3.33", "C 4.24 -4.77 3.10", "O 2.93 -4.70 2.50", "H 5.63 -6.28 3.71", "H 3.93 -6.69 4.05", "H 4.57 -6.77 2.39", "H 4.24 -4.20 4.03", "H 4.94 -4.30 2.39", "C 0.81 -0.24 3.29", "C 1.90 -1.26 3.07", "O 1.34 -2.46 2.50", "H 0.30 -0.03 2.33", "H 0.07 -0.59 4.00", "H 1.24 0.70 3.64", "H 2.66 -0.88 2.37", "H 2.41 -1.51 4.01", "C 0.37 -4.42 6.58", "C 0.77 -3.39 5.55", "O 1.79 -3.92 4.70", "H 1.24 -4.75 7.15", "H -0.37 -4.01 7.27", "H -0.07 -5.30 6.09", "H -0.10 -3.08 4.96", "H 1.17 -2.49 6.04"], "nearest_atoms_of_the_slab": ["Pd 0.00 0.00 0.00", "Pd 1.38 -7.18 -0.01", "Pd 4.14 -7.17 0.01", "Pd 2.78 -4.79 0.04", "Pd 1.37 -2.38 0.03", "Pd -1.38 -7.17 -0.01", "Pd 5.53 -4.77 -0.01", "Pd 2.77 0.00 0.00", "Pd -0.01 -4.78 0.03", "Pd -2.75 -4.77 0.01", "Pd 4.15 -2.38 -0.01", "Pd 6.88 -7.16 0.01", "Pd 0.01 -9.54 0.01", "Pd 6.88 -2.39 0.01", "Pd -1.39 -2.39 0.00", "Pd -2.75 -0.01 0.01"]}}, "as_the_other_functionals_relaxed_it": {"rev-vdW-DF2": {"lattice_longer_by_percent": 0.6, "distance_from_its_O_to_Pd_ang": 2.5}, "vdW-DF2": {"lattice_longer_by_percent": 5.1, "distance_from_its_O_to_Pd_ang": 2.71}}, "orbital_levels_from_the_vacuum_eV": {"about": "An empty level within 1.2 eV of the vacuum is left out.", "r²SCAN+rVV10": {"free_adsorbate": {"highest_filled": -6.66}}}, "runs_below": "They are those on the slab with its adsorbate, and any that ran out of memory. The references' had like inputs, and are left out with their warnings. The first steps were stopped after six on purpose, which the DFT code can call a failure.", "run_times": ["run in the DFT code that needed more memory: 47 s on 8 vCPUs (AMD EPYC).", "relaxations with a learned potential, and not DFT (97 atoms): 40 s on one shared H100.", "search for poses with the learned potential PET-MAD-S 1.6.0 and D3 (97 atoms): 1,215 s on 16 vCPUs (Intel Xeon).", "r²SCAN+rVV10 first steps from several poses in the DFT code, 3 runs (97 atoms): 624 to 3,103 s each on 8 vCPUs (AMD EPYC, Intel Xeon).", "r²SCAN+rVV10 relaxation, 4 runs (97 atoms): 234 to 1,135 s each on 8 vCPUs (Intel Xeon).", "r²SCAN+rVV10 single point, 4 runs (97 atoms): 264 to 476 s each on 16 vCPUs (AMD EPYC, Intel Xeon).", "rev-vdW-DF2 relaxation (97 atoms): 557 s on 8 vCPUs (AMD EPYC).", "rev-vdW-DF2 single point (97 atoms): 87 s on 16 vCPUs (AMD EPYC).", "vdW-DF2 relaxation (97 atoms): 2,681 s on 8 vCPUs (Intel Xeon).", "vdW-DF2 single point (97 atoms): 88 s on 16 vCPUs (AMD EPYC)."]}